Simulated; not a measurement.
{"formula": "Gd6CoTe2", "space_group": "P-62m", "property": "Bader charges", "method": {"name": "r²SCAN+rVV10, with Bader's analysis of the density", "program": "our DFT code", "known_error": "In our tests on over 100 crystals, our DFT code's and VASP's mean charges of an element differed by 0.01 e in the median, and by about 0.3 e at most, in perchlorates, where our DFT code's match a calculation with all the electrons."}, "notes": ["Sites are numbered by element in the order of the structure's list, and are given only where an element's atoms differ by 0.05 e or more.", "A Bader charge is not an oxidation state: in a salt it's usually smaller, and in an alloy it also counts how the atoms share the space.", "Our own script averages the atoms' charges, and gives any maximum of the density on a bond between two like atoms of a non-metal or metalloid to those atoms.", "Electrons between the atoms, as in an electride, count as an atom's unless the density has a maximum there.", "The values leave out spin–orbit coupling.", "The remaining notes are on the crystal's structure and ground state.", "r²SCAN+rVV10 can give a metal moments that are too large, or that the real one lacks, and can choose the wrong order."], "values": {"mean_charges_e": {"Gd": 0.9, "Co": -2.09, "Te": -1.66}, "charges_of_unlike_sites_e": {"Gd1": 0.94, "Gd2": 0.87}, "mean_basin_volumes_Å3": {"Gd": 23.4, "Co": 28.0, "Te": 37.1}}, "structure": {"cell": {"a": 8.419, "c": 3.951}, "sites": [["Gd", "3f", 0.4073, 0, 0], ["Gd", "3g", 0.7616, 0, 0.5], ["Co", "1a", 0, 0, 0], ["Te", "2d", "1/3", "2/3", 0.5]], "relaxed_in": "r²SCAN+rVV10", "starting_structure": "a calculated one from the Open Quantum Materials Database"}, "ground_state": {"method": "r²SCAN+rVV10", "program": "our DFT code", "energy_above_hull_meV_per_atom": 19, "magnetic_order": "ferrimagnetic"}, "run_times": {"this_property": ["Our DFT code, r²SCAN+rVV10 single point with Bader charges (9 atoms, 468 k-points, spin-polarised): 90 s on 16 vCPUs (AMD EPYC)."]}}